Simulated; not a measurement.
{"material": "amorphous SiO₂/largely crystalline HfO₂ with an oxide layer of 75% La and 25% Sn", "family": "dipole layers between amorphous silica and largely crystalline hafnia", "design": {"dopant": "Sn", "codopant": "La", "share": 75}, "added_cations_1e14_per_cm2": {"La": 5.44, "Sn": 1.81}, "method": "Learned potentials made this structure. NEP89 quenched the two films, and PET-MAD relaxed them, and then, with every mass set to 25 u, melted the middle of the stack at 5000 K, held it at 3200 K for 4.5 ps, cooled it to 1400 K in 9 ps and then to 100 K, and relaxed it. r²SCAN at 500 eV (PAW, Γ point, dipole correction) then relaxed it for up to 12 steps, towards 0.12 eV/Å. Atoms tagged 0 stayed where the potentials put them, and those tagged 2 moved as one body. The undoped stacks' and crystalline oxides' values were calculated beforehand in the DFT code, with the same PAW files. A threshold shift is the vacuum step of a blank, which is the same stack with a layer of HfO₂, less this stack's.", "check_against_measurements": "This method missed its check: for six elements, differences between mean shifts were 0.32 V off, where 0.25 was allowed and predicting no change gives 0.44. That supports a large change's direction, and not its size. The other quantities are unchecked. No measured shift was compared for Sn.", "limits": "There is no silicon channel, gate metal or fixed charge, and the layer was put at the interface by hand. The potentials have no explicit long-range electrostatics. PET-MAD's energies favour large dipoles more than r²SCAN's do, so it probably exaggerates differences between layers. The slab's free faces can set its gap. The melt's height is fixed by an assumed volume for each oxide, which the added thickness mostly repeats.", "note": "This is one small glass. Its step scatters from glass to glass by 0.6 to 1.2 V, depending on the layer, so only the mean of many is a prediction. A state's shares are as the DFT code divides it among the atoms, and another division would give other shares.", "zero_of_the_shifts": "The blank only adds HfO₂ to HfO₂, which should shift nothing, yet its vacuum step lies 0.26 ± 0.05 V from that of the stack with no layer, for an unknown cause. So the zero of these shifts is unsure by about that much, and those from the blank were mostly more negative than the measured ones.", "threshold_shift_of_all_cells_V": {"mean": -0.511, "standard_error": 0.065, "cells": 123, "mean_from_the_stack_with_no_layer": -0.237}, "r2SCAN": {"vacuum_step_hafnia_less_silica_eV": -1.268, "slab_gap_eV": 3.458, "highest_filled_state_shares": {"O": 0.89, "Si": 0.01, "Hf": 0.01, "Sn": 0.0, "La": 0.09}, "lowest_empty_state_shares": {"O": 0.56, "Si": 0.04, "Hf": 0.05, "Sn": 0.31, "La": 0.05}, "threshold_shift_V": -0.324, "largest_force_left_eV_per_angstrom": 0.19, "dopants": {"La": {"effective_coordination_number": 4.66, "oxygen_bond_angstrom": 2.391, "share_of_its_oxygens_on_Si": 0.31, "share_of_its_oxygens_on_Hf": 0.62}, "Sn": {"effective_coordination_number": 4.55, "oxygen_bond_angstrom": 2.004, "share_of_its_oxygens_on_Si": 0.5, "share_of_its_oxygens_on_Hf": 0.38}}, "Si_O_Si_bridges": 42, "oxygens_on_one_Si": 12, "O_O_bonds": 0}, "structure_from_the_learned_potentials": {"cell_angstrom": [10.5, 10.5, 29.0], "elements": "O O O Si O Si O Si O O O Si Si O Si O Si O O Si O O O Si Si O O O Si Si O Si O Si O Si O Si O Si O O Si O Si O O O O Si O O O O O O O O O O Si O Si O Si O O O O O Si O O O O O Hf O Hf Hf Hf Hf O O O O Hf O O Hf O O Hf O O Hf O O Hf O O O Hf O O O O Hf O Hf Hf O O O Hf O Hf O Hf O Hf O O Hf O O O O O O O O O O Hf Hf O Hf O Hf O O Hf O O O O O Sn O O O La O La O La La Sn La O La O O O", "tags": "000101100101110000010110110111000110101010011011010010101100001101010001111121112211212122222212221121112121221222111212111222212112112122122112111111111111111111111", "positions_angstrom": [[5.747, 2.725, 7.407], [1.735, 3.892, 5.439], [0.318, 4.396, 7.585], [6.458, 2.865, 8.886], [6.294, 5.914, 7.267], [4.737, 3.635, 11.437], [1.464, 3.97, 10.091], [0.259, 4.372, 5.958], [9.318, 0.576, 5.177], [7.226, 6.823, 9.577], [5.131, 6.697, 5.172], [0.22, 7.914, 11.82], [0.588, 4.923, 9.096], [0.883, 1.906, 11.67], [8.843, 1.992, 5.837], [10.344, 5.91, 5.555], [7.461, 5.685, 8.369], [9.013, 8.357, 5.817], [1.593, 8.544, 7.541], [6.859, 8.287, 10.263], [6.5, 4.325, 5.216], [5.538, 8.895, 9.575], [9.367, 8.419, 12.558], [5.953, 2.95, 5.818], [1.518, 7.924, 9.068], [6.009, 6.553, 13.969], [3.918, 0.04, 8.404], [9.672, 5.117, 9.918], [9.519, 5.156, 11.546], [4.185, 8.943, 8.75], [9.634, 3.344, 5.347], [9.035, 6.769, 6.019], [1.346, 0.962, 8.209], [1.898, 3.182, 11.474], [5.646, 3.313, 12.738], [6.416, 5.857, 5.638], [0.406, 8.319, 10.216], [2.049, 9.017, 6.058], [7.191, 1.529, 9.477], [10.226, 0.905, 8.24], [9.248, 4.376, 15.04], [4.352, 7.884, 7.51], [3.193, 3.701, 6.167], [1.399, 6.319, 8.939], [9.468, 5.857, 15.698], [0.735, 9.336, 5.201], [2.967, 8.365, 9.69], [9.603, 3.659, 12.14], [9.304, 1.963, 7.406], [8.26, 0.63, 10.321], [8.743, 6.346, 7.592], [9.842, 10.011, 7.513], [2.294, 1.571, 15.294], [4.4, 3.028, 5.254], [8.337, 6.878, 15.094], [3.531, 5.275, 6.648], [5.423, 3.343, 9.995], [3.412, 2.648, 11.372], [7.236, 1.981, 5.502], [2.794, 10.474, 6.166], [9.833, 9.723, 5.913], [7.792, 6.409, 5.064], [9.894, 2.068, 12.366], [8.592, 1.206, 11.831], [3.943, 6.858, 6.274], [9.745, 0.889, 9.739], [7.516, 4.09, 8.686], [8.141, 5.65, 12.218], [2.828, 7.73, 5.461], [3.059, 2.506, 7.289], [2.815, 0.906, 7.519], [7.918, 9.553, 10.166], [2.21, 0.238, 20.03], [3.889, 2.474, 18.081], [9.386, 5.51, 19.982], [0.753, 7.741, 18.085], [0.452, 5.596, 23.506], [4.238, 5.18, 11.478], [9.039, 4.035, 18.652], [0.432, 1.396, 19.724], [2.203, 8.261, 22.401], [7.451, 5.597, 23.506], [9.167, 2.79, 20.298], [0.432, 3.06, 18.344], [7.452, 6.85, 21.922], [5.682, 2.662, 20.088], [9.201, 8.26, 22.404], [3.98, 10.33, 18.189], [7.45, 4.126, 22.118], [5.698, 3.01, 22.408], [0.45, 9.376, 22.118], [9.2, 4.449, 23.933], [7.453, 0.345, 23.512], [7.449, 1.599, 21.93], [9.396, 5.599, 17.3], [0.451, 0.344, 23.512], [5.706, 9.698, 23.934], [2.201, 4.447, 23.936], [2.402, 3.902, 18.563], [2.283, 2.74, 20.272], [7.454, 9.378, 22.115], [5.61, 7.672, 20.139], [5.757, 3.753, 17.984], [9.222, 8.028, 20.241], [5.696, 1.642, 23.885], [5.512, 8.887, 16.368], [2.2, 6.89, 23.874], [0.386, 6.838, 19.862], [5.701, 6.892, 23.876], [3.95, 5.597, 23.504], [5.746, 9.164, 18.477], [3.948, 4.124, 22.116], [9.199, 9.696, 23.936], [9.203, 1.64, 23.885], [2.162, 9.364, 18.439], [9.192, 0.343, 19.725], [2.009, 6.956, 16.482], [2.199, 1.637, 23.887], [7.598, 6.724, 19.812], [5.699, 4.451, 23.93], [4.008, 1.262, 19.848], [0.695, 0.169, 18.06], [4.278, 4.9, 18.932], [2.199, 3.007, 22.411], [0.451, 6.849, 21.921], [3.952, 6.85, 21.921], [2.204, 9.695, 23.932], [3.604, 7.546, 18.046], [9.204, 6.89, 23.878], [3.468, 6.75, 15.08], [2.2, 8.048, 20.25], [0.451, 1.597, 21.929], [1.935, 5.513, 19.708], [2.128, 4.882, 16.831], [9.199, 3.009, 22.41], [3.762, 6.608, 19.806], [3.948, 1.598, 21.929], [5.704, 8.261, 22.402], [7.101, 5.0, 18.99], [3.953, 0.344, 23.512], [3.956, 9.377, 22.118], [7.308, 7.849, 18.217], [7.405, 1.303, 19.735], [0.451, 4.124, 22.119], [7.596, 2.685, 18.162], [10.155, 1.762, 13.921], [9.58, 9.686, 15.599], [5.858, 5.285, 16.516], [7.75, 7.338, 13.188], [7.064, 0.066, 18.054], [1.519, 8.353, 12.67], [2.162, 9.013, 16.306], [2.951, 6.359, 12.736], [0.224, 6.236, 11.941], [1.038, 3.444, 14.972], [1.861, 4.153, 12.821], [9.152, 9.374, 17.693], [6.824, 4.114, 14.465], [5.349, 7.038, 15.793], [0.801, 10.098, 14.534], [0.469, 6.432, 15.297], [4.275, 1.023, 16.1], [5.677, 0.044, 20.118], [5.745, 2.76, 16.124], [6.546, 8.122, 11.84]]}, "structure_after_r2SCAN": {"cell_angstrom": [10.5, 10.5, 29.0], "elements": "O O O Si O Si O Si O O O Si Si O Si O Si O O Si O O O Si Si O O O Si Si O Si O Si O Si O Si O Si O O Si O Si O O O O Si O O O O O O O O O O Si O Si O Si O O O O O Si O O O O O Hf O Hf Hf Hf Hf O O O O Hf O O Hf O O Hf O O Hf O O Hf O O O Hf O O O O Hf O Hf Hf O O O Hf O Hf O Hf O Hf O O Hf O O O O O O O O O O Hf Hf O Hf O Hf O O Hf O O O O O Sn O O O La O La O La La Sn La O La O O O", "tags": "000101100101110000010110110111000110101010011011010010101100001101010001111121112211212122222212221121112121221222111212111222212112112122122112111111111111111111111", "positions_angstrom": [[5.747, 2.725, 7.407], [1.735, 3.892, 5.439], [0.318, 4.396, 7.585], [6.454, 2.854, 8.863], [6.294, 5.914, 7.267], [4.665, 3.334, 11.394], [1.38, 3.875, 10.036], [0.259, 4.372, 5.958], [9.318, 0.576, 5.177], [7.209, 6.815, 9.573], [5.131, 6.697, 5.172], [0.2, 7.941, 11.675], [0.566, 4.912, 9.086], [0.702, 1.864, 11.686], [8.843, 1.992, 5.837], [10.344, 5.91, 5.555], [7.461, 5.685, 8.369], [9.013, 8.357, 5.817], [1.593, 8.544, 7.541], [6.864, 8.298, 10.224], [6.5, 4.325, 5.216], [5.517, 8.882, 9.574], [9.364, 8.493, 12.371], [5.953, 2.95, 5.818], [1.524, 7.895, 9.032], [6.105, 6.583, 13.859], [3.918, 0.04, 8.404], [9.636, 5.162, 9.858], [9.475, 5.229, 11.483], [4.176, 8.943, 8.744], [9.634, 3.344, 5.347], [9.035, 6.769, 6.019], [1.346, 0.962, 8.209], [1.783, 3.082, 11.429], [5.576, 2.782, 12.595], [6.416, 5.857, 5.638], [0.35, 8.325, 10.073], [2.049, 9.017, 6.058], [7.186, 1.497, 9.361], [10.226, 0.905, 8.24], [8.854, 4.388, 15.413], [4.352, 7.884, 7.51], [3.193, 3.701, 6.167], [1.456, 6.275, 8.974], [9.345, 5.932, 15.63], [0.735, 9.336, 5.201], [2.964, 8.327, 9.68], [9.455, 3.709, 12.038], [9.304, 1.963, 7.406], [8.22, 0.606, 10.231], [8.743, 6.346, 7.592], [9.842, 10.011, 7.513], [2.108, 1.544, 14.826], [4.4, 3.028, 5.254], [8.37, 7.091, 15.08], [3.531, 5.275, 6.648], [5.336, 3.219, 9.921], [3.263, 2.466, 11.266], [7.236, 1.981, 5.502], [2.794, 10.474, 6.166], [9.833, 9.723, 5.913], [7.792, 6.409, 5.064], [9.682, 2.116, 12.294], [8.438, 1.21, 11.739], [3.943, 6.858, 6.274], [9.734, 0.887, 9.73], [7.516, 4.09, 8.686], [8.163, 5.786, 12.213], [2.828, 7.73, 5.461], [3.059, 2.506, 7.289], [2.815, 0.906, 7.519], [7.928, 9.535, 10.013], [1.899, 0.199, 19.407], [3.628, 2.431, 17.517], [9.038, 5.352, 19.58], [0.619, 7.737, 17.443], [0.16, 5.518, 22.859], [4.353, 4.905, 11.628], [8.787, 3.984, 18.058], [0.15, 1.346, 19.066], [1.911, 8.183, 21.754], [7.159, 5.519, 22.859], [8.94, 2.696, 19.636], [0.22, 3.06, 17.66], [7.16, 6.771, 21.275], [5.413, 2.597, 19.49], [8.909, 8.182, 21.757], [3.704, 10.29, 17.605], [7.158, 4.047, 21.471], [5.406, 2.932, 21.761], [0.158, 9.298, 21.471], [8.908, 4.371, 23.286], [7.161, 0.267, 22.865], [7.157, 1.521, 21.283], [9.448, 5.952, 17.276], [0.159, 0.266, 22.865], [5.414, 9.62, 23.286], [1.909, 4.369, 23.289], [2.205, 3.883, 18.054], [1.98, 2.663, 19.663], [7.162, 9.3, 21.468], [5.343, 7.646, 19.555], [5.487, 3.647, 17.472], [8.909, 7.94, 19.524], [5.404, 1.563, 23.238], [5.229, 8.991, 15.778], [1.907, 6.811, 23.227], [0.023, 6.689, 19.141], [5.409, 6.814, 23.229], [3.658, 5.519, 22.857], [5.436, 9.139, 17.916], [3.656, 4.046, 21.469], [8.907, 9.618, 23.289], [8.911, 1.561, 23.238], [1.86, 9.371, 17.82], [8.946, 0.248, 19.108], [1.89, 6.94, 15.913], [1.906, 1.559, 23.24], [7.313, 6.644, 19.174], [5.406, 4.373, 23.283], [3.727, 1.202, 19.23], [0.398, 0.141, 17.382], [4.045, 4.837, 18.494], [1.907, 2.929, 21.764], [0.159, 6.77, 21.274], [3.659, 6.772, 21.274], [1.912, 9.617, 23.284], [3.518, 7.467, 17.388], [8.912, 6.812, 23.231], [3.379, 6.764, 14.568], [1.929, 8.004, 19.592], [0.159, 1.519, 21.282], [1.664, 5.479, 19.152], [2.074, 4.887, 16.334], [8.907, 2.931, 21.763], [3.477, 6.584, 19.213], [3.656, 1.52, 21.282], [5.412, 8.183, 21.755], [6.896, 4.94, 18.298], [3.661, 0.266, 22.864], [3.664, 9.299, 21.471], [6.856, 7.687, 17.501], [7.171, 1.214, 19.121], [0.159, 4.046, 21.472], [7.351, 2.602, 17.608], [9.82, 1.867, 13.858], [9.244, 9.654, 14.964], [5.457, 5.168, 16.047], [7.78, 7.5, 13.183], [6.818, -0.026, 17.484], [1.501, 8.411, 12.482], [1.99, 8.998, 15.7], [2.861, 6.309, 12.355], [0.225, 6.269, 11.824], [0.796, 3.426, 14.847], [1.755, 4.117, 12.688], [8.825, 9.263, 17.018], [6.605, 4.086, 14.129], [5.168, 7.042, 15.553], [0.622, 10.187, 14.12], [0.301, 6.174, 14.903], [4.146, 0.886, 15.43], [5.394, -0.006, 19.526], [5.544, 2.654, 15.644], [6.588, 8.24, 11.806]]}, "run_times": ["melt and quench of 2 cells with the learned potential PET-MAD, 64 runs (165 atoms): 2,073 to 5,273 s each on 4 vCPUs (AMD EPYC, Intel Xeon).", "r²SCAN relaxation, 128 runs (165 atoms): 131 to 2,076 s each on 16 vCPUs (AMD EPYC, Intel Xeon).", "HSE06 single point, 4 runs (165 atoms): 405 to 463 s each on 16 vCPUs (AMD EPYC)."]}